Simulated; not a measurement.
{"fragment": "Hf(N(CH3)2)N", "formula": "HfC2H6N2", "face": "HfN(100)", "about": "Part of a network of reactions for the thermal atomic layer deposition of HfN on itself. The slab was cut from the crystal at rev-vdW-DF2's lattice (a = 4.529 Å), and is 6.9 Å thick, with its lowest 50% of atoms held and Hf and N outermost. In rev-vdW-DF2 it had the lowest surface energy of 6 endings with the film's own formula, of 6 low-index faces that aren't polar, each in its smallest cell. In rev-vdW-DF2's tests of this slab with Cl, CO and an adatom, a finer k-mesh than the energies' moved an energy of adsorption by up to 0.02 eV (1.1%), a wider cell (where the site was the same) by 0.01 eV (0.6%), and more held layers by 0.07 eV (3.0%), where the percentages are of those energies' mean size. Its low work function can bring the program's warning of density in the vacuum, but 7.5 Å more vacuum moved the energies of NH₃, NH₂ and Br by at most 0.001 eV (0.1% of their binding). Vibrations are taken on a rigid slab, so by the reduced mass the stretch of a bond to one of its N, other than H's, can be a quarter or more too low.", "method": "Plane-wave PAW DFT. rev-vdW-DF2 made the structures and vibrations, from starts that learned potentials proposed, and r²SCAN+rVV10, optB88-vdW and RPBE are single points on those structures. optB88-vdW is close kin to rev-vdW-DF2, so their agreement shows little, and RPBE has no dispersion, so it binds large fragments too weakly. A star marks what is adsorbed. Each fragment is alone in its cell on a clean face, where a film that grows is crowded and rough. Energies are electronic, with no zero-point energy unless they say so. The slab is Hf40N40, with its lowest 40 atoms held, in a cell of 1.03 nm² by 25 Å, with a dipole correction. Its k-mesh is 2×2 shifted for structures and 3×3 for energies, which are extrapolated from a Gaussian smearing of 0.2 eV. Each energy had a search for lower electronic states. rev-vdW-DF2's also tested for a magnet, and the other methods have spin only where it found one. Free molecules and solids were relaxed in rev-vdW-DF2 too, in cells and meshes of their own, and each method has one cutoff for them and the slab. Atoms count as bonded within 1.22 times the sum of their covalent radii plus 0.1 Å, and hollows of different stacking aren't told apart. Wavenumbers are with the slab held still, so by the reduced mass the stretch of a bond to one of its atoms is too low, by up to about half where that atom is much the lighter.", "search": "The learned potential PET-MAD relaxed 112 starts, which were made by docking it at random sites. It then tried 96 changes to the lowest. Another learned potential relaxed 144 more starts. DFT relaxed 2 of the proposed structures.", "known_errors": ["Against 9 binding energies of H, O and small molecules on Ru, Rh and Ir, derived from measurements, the mean absolute error was 0.33 eV (29% of the mean size) in rev-vdW-DF2, 0.49 (43%) in r²SCAN+rVV10, 0.33 (29%) in optB88-vdW and 0.29 (25%) in RPBE. In rev-vdW-DF2, all of them were too strong. RPBE's error is mostly that of NH₃ and two alkanes, which it binds too weakly or not at all. In rev-vdW-DF2, 7 differences between them of over 0.2 eV (0.61 on average) were 25% off, and 100% had the right sign. So rev-vdW-DF2 missed our pass mark (0.2 eV and 25%, with differences under 50% off and 85% right in sign). Trends between faces are barely tested. No measured case had a halogen, a precursor or a large ligand, or was on Mo or a compound.", "In all 26 whole reactions that were checked against tabulated enthalpies (of metal halides, carbonyls and RuO₄), all four methods put the way from the gaseous precursor to the film too far uphill, by a mean 1.6 to 1.9 eV a molecule (47% to 57% of the mean size). Their spread doesn't show this error, and how it's shared among the steps is unknown.", "A random 75 early fragments were searched again, about three times as hard and from another seed. In rev-vdW-DF2 that found a state over 0.1 eV lower (3% of a mean formation energy) in 6 of them, by at most 0.8 eV. The larger ones among them had had about 50 to 65 starts on PET-MAD, where later ones have 112."], "formation_energy_eV": {"reaction": "Hf(solid) + 2 CH4(g) + 2 NH3(g) → Hf(N(CH3)2)N* + 4 H2(g)", "rev-vdW-DF2": 0.4, "r²SCAN+rVV10": 0.29, "optB88-vdW": 0.0, "RPBE": 1.97, "range": "1.97 eV, 296% of their mean size (0.40 eV without RPBE)", "signs": "too near zero to tell"}, "in_rev-vdW-DF2": {"bonded": "Hf to 4 Hf and 1 N; N to 1 Hf (×2)", "bonds_to_the_slab_Å": {"Hf1–N(s)": [2.13], "Hf1–Hf(s)": [3.0, 3.15, 3.27, 3.31], "N6–Hf(s)": [2.34], "N11–Hf(s)": [2.01]}, "own_bonds_Å": {"Hf1–N6": 2.21, "C2–N6": 1.47, "N6–C7": 1.47, "Hf1–N11": 1.88}, "bader_charge_e": -0.64, "bader_charges_e": {"Hf1": 1.46, "C2": 0.3, "N6": -1.21, "C7": 0.3, "N11": -1.42}, "work_function_eV": {"clean": 2.87, "with_it": 3.14}, "d_band_centre_of_the_bonded_atoms_when_clean_eV": 1.44, "largest_move_of_a_slab_atom_Å": 0.33, "wavenumbers_cm-1": "66 86 98 139 154 168 205 231 252 264 274 373 474 578 748 895 1026 1064 1100 1111 1202 1372 1395 1405 1426 1438 1452 2782 2813 2891 2900 2954 3026", "poses_and_their_eV_above_it_on_the_structures_mesh": [["Hf to 4 Hf and 1 N; N to 1 Hf (×2)", 0.0], ["Hf to 4 Hf and 1 N; N to 1 Hf; N to 2 Hf", 0.4]], "structure_Å": "Hf1 0.00 0.00 2.17; C2 3.02 0.02 2.91; H3 4.06 -0.26 2.61; H4 2.86 1.06 2.59; H5 2.99 -0.02 4.01; N6 2.03 -0.87 2.30; C7 2.17 -2.22 2.89; H8 2.09 -2.18 3.99; H9 1.38 -2.88 2.51; H10 3.18 -2.64 2.66; N11 -0.99 -1.59 2.15; Hf(s) -2.09 1.20 -0.04; Hf(s) -1.10 -1.96 0.18; Hf(s) 2.06 -0.90 -0.04; Hf(s) 0.98 2.24 -0.06; N(s) -0.01 0.10 0.04"}, "run_times": ["a search for a fragment's poses with the learned potential PET-MAD (91 atoms): 618 s on 16 vCPUs (AMD EPYC).", "relaxations with a learned potential, and not DFT (91 atoms): 18 s on one shared H100.", "rev-vdW-DF2 relaxation of a slab, 3 runs (80 to 91 atoms): 41 to 728 s each on 16 vCPUs (AMD EPYC, Intel Xeon).", "rev-vdW-DF2 single point on a slab, with a search for lower electronic states, 3 runs (80 to 91 atoms): 50 to 811 s each on 16 vCPUs (AMD EPYC, Intel Xeon).", "r²SCAN+rVV10 single point on a slab, with a search for lower electronic states, 2 runs (80 to 91 atoms): 185 to 401 s each on 16 vCPUs (AMD EPYC, Intel Xeon).", "optB88-vdW single point on a slab, with a search for lower electronic states, 2 runs (80 to 91 atoms): 68 to 102 s each on 16 vCPUs (AMD EPYC, Intel Xeon).", "RPBE single point on a slab, with a search for lower electronic states, 2 runs (80 to 91 atoms): 60 to 109 s each on 16 vCPUs (AMD EPYC, Intel Xeon).", "rev-vdW-DF2 force constants of an adsorbate by finite differences in the DFT code, 2 runs (91 atoms): 775 to 1,945 s each on 16 vCPUs (AMD EPYC, Intel Xeon)."]}